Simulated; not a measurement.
{"formula": "Pd2OF2", "space_group": "I4_1/amd", "property": "elastic stiffness", "method": {"name": "r²SCAN, from the stresses under strains of about 1% with the atoms relaxed, at 0 K", "program": "dft", "known_error": "In our tests of r²SCAN on semiconductors and insulators without moments, the bulk modulus was typically 6% from the measured one (167 crystals), and the shear modulus 4%, mostly too high (57)."}, "notes": ["The constants are the independent ones, in Voigt's notation, with x along a and y in the plane of a and b.", "The first three moduli are a polycrystal's, as Hill's means of Reuss's and Voigt's bounds, and they give the sound speeds and the Debye temperature. The hydrostatic bulk modulus is a single crystal's, in the limit of zero pressure. The minimum conductivity is Cahill's estimate of what vibrations alone would carry in the same solid fully disordered, at high temperature, and isn't the crystal's.", "An elastically stable crystal can still have unstable vibrations.", "The remaining notes are on the crystal's structure and ground state.", "In our tests on compounds of Rh, Ir, Pd, Pt or Au with oxygen or a halogen, the gap in r²SCAN was typically 30 to 50% narrower than HSE06's, which may itself be too wide."], "caution": "Some of these results are doubtful; see the notes after them.", "values": {"bulk_modulus_GPa": 52.7, "shear_modulus_GPa": 10.8, "young_modulus_GPa": 30.3, "poisson_ratio": 0.4, "elastically_stable": true, "elastic_constants_GPa": {"C11": 102, "C12": 18.2, "C13": 38.1, "C33": 82.7, "C44": 6.3, "C66": 2.1}, "density_g_per_cm3": 4.72, "hydrostatic_bulk_modulus_GPa": 52.7, "bulk_modulus_bounds_GPa": [52.7, 52.7], "shear_modulus_bounds_GPa": [5.9, 15.7], "universal_anisotropy_index": 8.4, "bulk_over_shear_modulus": 4.89, "young_moduli_along_x_y_z_GPa": [84.0, 84.0, 58.5], "linear_compressibilities_along_x_y_z_per_TPa": [6.37, 6.37, 6.22], "longitudinal_sound_speed_km_per_s": 3.77, "transverse_sound_speed_km_per_s": 1.51, "mean_sound_speed_km_per_s": 1.71, "debye_temperature_K": 192, "minimum_lattice_thermal_conductivity_W_per_m_K": 0.54}, "structure": {"origin_choice": 2, "cell": {"a": 6.005, "c": 10.413}, "sites": [["Pd", "8c", 0, 0, 0], ["O", "4a", 0, 0.75, 0.125], ["F", "8e", 0, 0.25, 0.1309]], "relaxed_in": "r²SCAN", "starting_structure": "a calculated one from the Open Quantum Materials Database"}, "ground_state": {"method": "r²SCAN", "program": "dft", "energy_above_hull_meV_per_atom": 109, "magnetic_order": "none"}, "notes_on_the_results": {"notes": ["The crystal is so anisotropic that its polycrystal's shear modulus, and what follows from that, is only a rough guide.", "The remaining notes are on the crystal's structure and ground state.", "The crystal's relaxation began in space group Fddd with 10 atoms in the primitive cell, and ended within 0.03 Å of the higher symmetry of space group I4_1/amd."]}, "run_times": {"this_property": ["r²SCAN relaxation in a fixed cell for the elastic constants, 6 runs (10 atoms, 5×5×5 k-mesh): from 7 s (3 steps) to 12 s (6 steps) on 16 vCPUs (AMD EPYC), summing to 59 s.", "r²SCAN relaxation in a fixed cell for the elastic constants (10 atoms, 5×5×5 k-mesh, 1 step): 11 s on 4 vCPUs (AMD EPYC).", "Together these used 16 vCPU-minutes."]}}